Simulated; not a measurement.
{"formula": "LaAlO3", "space_group": "P-1", "property": "effective masses", "method": {"name": "r²SCAN without spin–orbit coupling or phonons, as the bare bands' conductivity masses, averaged over each edge's carriers at 300 K", "program": "The DFT code and BoltzTraP2 26.3.1", "known_error": "We have no test on bands as narrow as its holes', whose masses depend strongly on the functional, and whose real carriers often hop as small polarons, while in our tests the electrons' masses of 12 semiconductors were 8% off HSE06's."}, "notes": ["A carrier's mass is the harmonic mean over directions.", "The distance to the next band is the least at one k-point, among the states within 0.1 eV of the edge.", "A density-of-states mass gives the effective density of states at 300 K, and can lie under the conductivity mass where a band isn't parabolic.", "Coordinates of k are in the reciprocal axes of the conventional cell.", "The remaining notes are on the crystal's structure and ground state.", "The gap in r²SCAN is typically 20 to 30% too narrow, by our tests."], "caution": "Some of these results are doubtful; see the notes after them.", "structure": {"cell": {"a": 6.81, "b": 6.87, "c": 9.718, "alpha": 70.23, "beta": 82.98, "gamma": 77.92}, "sites": [["La", "2i", 0.0654, 0.4125, 0.3349], ["La", "2i", 0.2401, 0.2462, 0.998], ["La", "2i", 0.4091, 0.7836, 0.3589], ["Al", "2i", 0.0644, 0.0248, 0.6998], ["Al", "2i", 0.2776, 0.7695, 0.9868], ["Al", "2i", 0.4078, 0.6631, 0.7103], ["O", "2i", 0.0502, 0.7236, 0.4052], ["O", "2i", 0.118, 0.5874, 0.0678], ["O", "2i", 0.143, 0.1082, 0.2628], ["O", "2i", 0.149, 0.0092, 0.8676], ["O", "2i", 0.2624, 0.9007, 0.6046], ["O", "2i", 0.2721, 0.4584, 0.7418], ["O", "2i", 0.3939, 0.8444, 0.1077], ["O", "2i", 0.3967, 0.405, 0.4103], ["O", "2i", 0.4754, 0.6904, 0.869]], "relaxed_in": "r²SCAN", "starting_structure": "a calculated one from the Alexandria database"}, "values": {"electron_mass_mₑ": 1.0, "electron_masses_by_direction_mₑ": {"at 14° from [110]": 0.76, "at 14° from c": 1.1, "at 23° from [1−10]": 1.3}, "electron_density_of_states_mass_mₑ": 0.85, "effective_density_of_conduction_states_at_300_K_per_cm3": 2e+19, "conduction_bottom_at": "Γ", "distance_to_the_next_conduction_band_eV": 0.12, "hole_mass_mₑ": 9.6, "hole_masses_by_direction_mₑ": {"at 13° from [1−10]": 5.4, "at 13° from [110]": 14, "at 8° from the normal to the ab plane": 19}, "hole_density_of_states_mass_mₑ": 13, "effective_density_of_valence_states_at_300_K_per_cm3": 1.2e+21, "valence_top_at": "near k = (−0.23, 0.22, 0.41)", "distance_to_the_next_valence_band_eV": 0.0}, "ground_state": {"method": "r²SCAN", "program": "dft", "energy_above_hull_meV_per_atom": 84, "magnetic_order": "none"}, "notes_on_the_results": {"notes": ["A check of the slopes at some points suggests that the interpolation makes the holes about 10% too heavy.", "The remaining notes are on the crystal's structure and ground state.", "The crystal lies 84 meV per atom above another structure of this formula, a measured one (COD 1521190) in space group R-3c."]}, "run_times": {"this_property": ["r²SCAN single point with band energies, 6 runs (30 atoms, 24 k-points): from 8 s (bands at 1 k-point) to 46 s (bands at 320 k-points) on 16 vCPUs (AMD EPYC), summing to 3.0 min.", "BoltzTraP2, band interpolation and Boltzmann transport (30 atoms, 22 bands, 589 irreducible k-points): 16 s on 4 vCPUs (AMD EPYC).", "Together these used 49 vCPU-minutes."]}}